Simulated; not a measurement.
{"formula": "Ag2ZnSnS4", "space_group": "I-42m", "property": "electric field gradients and quadrupole couplings", "method": {"name": "r²SCAN", "program": "dft", "known_error": "In our tests on 74 crystals, 83 quadrupole couplings of various elements lay typically 10% from the measured ones, and within 25% four times in five, though small ones can be far off."}, "notes": ["The gradients are for atoms at rest. Vzz is the tensor's principal value of largest size. A coupling is the size of eQVzz/h, for the isotope's tabulated quadrupole moment Q (Stone, IAEA, INDC(NDS)-0833, 2021).", "Spin–orbit coupling is left out, which can move the gradients at and beside Sn. In our tests it moved some heavy elements' by next to nothing, and Bi's in Bi₂Se₃ by over half.", "The remaining notes are on the crystal's structure and ground state.", "A real form can lie above another if it is made at high pressure or temperature. DFT can also misrank two forms, as r²SCAN puts rutile above anatase, and hcp Co above bcc.", "r²SCAN puts Cu's and Ag's filled d levels too high, so such a compound's gap is typically 0.6 to 1.1 eV too narrow, and can close."], "caution": "The crystal's structure or ground state is in some doubt; see the notes after the results.", "structure": {"cell": {"a": 5.48, "c": 12.211}, "sites": [["Ag", "4d", 0, 0.5, 0.25], ["Zn", "2a", 0, 0, 0], ["Sn", "2b", 0, 0, 0.5], ["S", "8i", 0.2443, 0.2443, 0.1145]], "relaxed_in": "r²SCAN", "starting_structure": "a calculated one from the Materials Project"}, "values": {"sites": {"Ag": {"Vzz_1e21_V_per_m2": -6.06, "asymmetry": 0.0}, "Zn": {"Vzz_1e21_V_per_m2": 1.17, "asymmetry": 0.0, "Vzz_axis": "along c", "isotope": "67Zn", "quadrupole_coupling_size_MHz": 3.44, "highest_NQR_line_MHz": 1.03}, "Sn": {"Vzz_1e21_V_per_m2": 2.44, "asymmetry": 0.0}, "S": {"Vzz_1e21_V_per_m2": 12.0, "asymmetry": 0.66, "isotope": "33S", "quadrupole_coupling_size_MHz": 20.1, "highest_NQR_line_MHz": 10.7}}}, "ground_state": {"method": "r²SCAN", "program": "dft", "energy_above_hull_meV_per_atom": 20, "magnetic_order": "none"}, "notes_on_the_results": {"notes": ["The remaining notes are on the crystal's structure and ground state.", "The crystal lies 20 meV per atom above another structure of this formula, one from Alexandria in space group I-4."]}, "run_times": {"this_property": ["r²SCAN single point with electric field gradients (8 atoms, 200 k-points): 7 s on 4 vCPUs (AMD EPYC)."]}}